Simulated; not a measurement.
{"formula": "PdSn", "space_group": "Pnma", "property": "relaxed structure and formation energy", "method": {"name": "r²SCAN", "program": "dft", "known_error": "On alloys and other crystals with few anions or none in our tests, it missed measured formation enthalpies by 0.05 eV per atom and volumes by 1.5% on average."}, "notes": ["A learned potential took the relaxation's first steps, and DFT finished it. No distortion of lower symmetry was looked for, except any that an order of spins or orbitals brings, so the crystal may be unstable against one.", "The values with spin–orbit coupling rest on a further run, with no atom moved. All the others leave it out.", "The hull is built from a list of measured and predicted phases of these elements, in the same method. Most of those were relaxed by a learned potential and then loosely by DFT, which in a few left the potential's cell as it was.", "In our tests the cohesive energies of 22 transition metals missed by 0.4 eV per atom on average, and a compound carries its elements' errors in proportion.", "The states at the Fermi level are averaged over about 0.1 eV.", "r²SCAN puts grey tin, the reference for Sn, about 0.1 eV per atom too far below white tin, the metal (against the real difference in Mehl et al., arXiv:2010.07168). So a metal's formation energy can be about 0.1 eV too high for each Sn atom, as our fit to measured intermetallics also finds, with a wide scatter. That changes its energy above the hull only where elemental Sn is a competing phase."], "values": {"formation_energy_eV_per_atom": -0.505, "energy_above_hull_meV_per_atom": 0, "cohesive_energy_eV_per_atom": 4.19, "band_gap_eV": 0.0, "states_at_fermi_level_per_eV_per_atom": 0.25, "unenhanced_sommerfeld_coefficient_mJ_per_K2_per_mol_of_atoms": 0.58, "density_g_per_cm3": 9.6, "volume_Å3_per_atom": 19.47, "magnetic_order": "none", "formation_energy_with_spin_orbit_eV_per_atom": -0.498, "band_gap_with_spin_orbit_eV": 0.0, "states_at_fermi_level_with_spin_orbit_per_eV_per_atom": 0.25, "dimensions_of_bonding": 3, "is_polar": false, "nearest_neighbours_Å": {"Pd–Sn": 2.66}, "neighbours": {"Pd": "6 Sn at 2.66 to 2.82 Å and 4 Pd (2 at 3.14 and 2 at 3.18 Å)", "Sn": "6 Pd at 2.66 to 2.82 Å and 2 Sn at 3.29 Å"}, "lowest_mixture_of_other_formulas": [{"formula": "Pd3Sn4", "space_group": "C2/m", "share_of_atoms": 0.636, "formation_energy_eV_per_atom": -0.424, "structure_is_by_analogy": true}, {"formula": "Pd5Sn3", "space_group": "C2/c", "share_of_atoms": 0.364, "formation_energy_eV_per_atom": -0.523, "structure_is_by_analogy": true}], "energy_above_that_mixture_meV_per_atom": -45}, "measured": ["Measured at an unlisted temperature: a = 6.130 Å, b = 3.870 Å and c = 6.320 Å (Wyckoff, Crystal Structures, volume 1, 1963; COD 9008938). The relaxed volume is 3.9% larger. In the measured cell, the relaxed fractional coordinates put every atom within 0.07 Å of its measured place.", "Measured: band gap 0 eV (B31, a metal, no gap).", "Measured: volume 18.74 Å³/atom (diffraction)."], "structure": {"cell": {"a": 6.096, "b": 3.945, "c": 6.475}, "sites": [["Pd", "4c", 0.009, 0.25, 0.1923], ["Sn", "4c", 0.1927, 0.25, 0.5918]], "relaxed_in": "r²SCAN", "before_relaxation": {"source": "a measured one from the Crystallography Open Database", "space_group": "Pnma", "cell": {"a": 6.13, "b": 3.87, "c": 6.32}, "sites": [["Pd", "4c", 0.007, 0.25, 0.182], ["Sn", "4c", 0.182, 0.25, 0.59]]}}, "notes_on_the_results": {"notes": ["The formation energy is relative to fcc Pd (ferromagnetic in r²SCAN, unlike the real metal; the moments lower it by about 10 meV per atom) and grey Sn.", "Learned potentials relaxed some other structures of this formula and put them higher, and DFT didn't calculate them, so one may still be lower. The nearest are in space groups P6_3/mmc, Pbam and P-1, and are estimated to lie about 20, 40 and 100 meV per atom higher.", "The relaxed crystal is itself among the listed phases, one from the Materials Project, and the Materials Project or the COD lists a sample in its space group.", "No lower state came from starting with parallel spins."]}, "run_times": {"relaxation_and_ground_state": ["r²SCAN single point, 5 runs (8 atoms): from 8 s (224 k-points, light settings) to 81 s (224 k-points, spin-polarised, light settings) on 4 vCPUs, summing to 2.7 min.", "r²SCAN relaxation (8 atoms, 240 k-points, 8 steps): 20 s on 16 vCPUs (AMD EPYC).", "r²SCAN single point with band energies (8 atoms, 300 k-points, bands at 256 k-points): 10 s on 16 vCPUs (AMD EPYC).", "r²SCAN single point with density of states (8 atoms, 128 k-points, 1,024-point k-mesh for the density of states): 18 s on 4 vCPUs (AMD EPYC).", "r²SCAN+SOC single point with density of states (8 atoms, 128 k-points, 1,024-point k-mesh for the density of states): 3.5 min on 16 vCPUs (Intel Xeon).", "Together these used 76 vCPU-minutes."]}}